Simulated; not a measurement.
{"formula": "CuMoF6", "space_group": "I4/mmm", "property": "orbital make-up of the electronic states", "method": {"name": "r²SCAN+U (U = 2.7 eV on Mo), with Löwdin's projections of the states", "program": "our DFT code", "known_error": "In our tests on eleven compounds of Cr to Ni, VASP's U, which acts on other orbitals than our DFT code's, gave the d states 1 to 9 points more of the valence edge, in one made the lowest empty state another band's, and moved the d states' centre up by up to 0.4 eV and the anion's p down by up to 0.6 in the five where those were compared, while another choice of orbitals often changes a share by 10 to 60% of itself."}, "notes": ["Our DFT code projects the states on free atoms' orbitals, made orthogonal by Löwdin's method, and our own script averages over energy, so counts and shares are approximate.", "A shell's centre is the mean energy of the middle 80% of its filled states, over all its element's atoms, and its marks are the means around their 10% and 90% points. Its count includes its share of the bonds, so a formally empty shell has one too.", "What a shell has below the lowest energy that is counted, as in the 2s bands of N, O and F, is left out, so its count can be short.", "Energies are from the valence-band top, and states are counted down to −12 eV. A shell may have gaps between its marks, so its centre is a mean and needn't be a level. Weight in a distant band can pull a mark far out, and the centre too.", "The U lowers the filled states of the shell that it acts on and raises the empty ones, so these figures depend on its size.", "The shares of the highest filled and the lowest empty state are means over any states that are degenerate with them. Those within 0.3 eV can differ, since a flatter band nearby can outweigh that state.", "The rest of the states lies in shells that aren't named, such as most elements' outer s, or in no orbital, as between the atoms. Most metals' empty p shells aren't projected on, so their neighbours' counts and shares take in part of that weight.", "The remaining notes are on the crystal's structure and ground state.", "The gap in r²SCAN+U may be too narrow, but a U on Mo or W can also open a gap in a crystal that is really a metal.", "r²SCAN+U can choose the wrong magnetic order, or give one to a crystal that really has none.", "With a U, an order of the d orbitals can distort a crystal far more than it really does."], "caution": "The crystal's structure or ground state is in some doubt; see the notes after the results.", "values": {"filled_shells": {"Cu 3d": {"electrons_per_atom": 9.1, "centre_eV": -2.36, "lower_mark_eV": -5.4, "upper_mark_eV": -0.8}, "Mo 4d": {"electrons_per_atom": 3.4, "centre_eV": -3.78, "lower_mark_eV": -6.8, "upper_mark_eV": -0.1}, "F 2p": {"electrons_per_atom": 5.6, "centre_eV": -4.38, "lower_mark_eV": -6.5, "upper_mark_eV": -2.6}}, "shares_within_0.3_eV_of_the_valence_band_top_percent": {"Mo 4d": 54, "F 2p": 38, "Cu 3d": 5, "the rest": 3}, "shares_within_0.3_eV_of_the_conduction_band_bottom_percent": {"Cu 3d": 79, "F 2p": 11, "Mo 4d": 5, "the rest": 5}, "shares_of_the_highest_filled_state_percent": {"Mo 4d": 57, "F 2p": 42, "the rest": 2}, "shares_of_the_lowest_empty_state_percent": {"Cu 3d": 80, "Mo 4d": 8, "F 2p": 5, "the rest": 6}, "other_spins_edge_below_the_valence_band_top_eV": 0.24, "other_spins_edge_above_the_conduction_band_bottom_eV": 1.37, "top_and_bottom_have_opposite_spins": true}, "structure": {"cell": {"a": 5.673, "c": 7.774}, "sites": [["Cu", "2a", 0, 0, 0], ["Mo", "2b", 0, 0, 0.5], ["F", "4e", 0, 0, 0.2394], ["F", "8h", 0.2589, 0.2589, 0]], "relaxed_in": "r²SCAN+U (U = 2.7 eV on Mo)", "starting_structure": "a calculated one from the Open Quantum Materials Database"}, "ground_state": {"method": "r²SCAN+U", "program": "our DFT code", "energy_above_hull_meV_per_atom": 38, "magnetic_order": "ferromagnetic"}, "notes_on_the_results": {"notes": ["The remaining notes are on the crystal's structure and ground state.", "The crystal's relaxation began in space group Fm-3m with 8 atoms in the primitive cell, and didn't keep that symmetry.", "The crystal lies 38 meV per atom above another structure of this formula, one from the Materials Project in space group P-1.", "The electrons with a U may settle in several states, and this is the lowest that a search found in this cell."]}, "run_times": {"this_property": ["Our DFT code, r²SCAN+U single point with density of states (8 atoms, 7×7×7 k-mesh, 14×14×14 k-mesh for the density of states, spin-polarised): 22 s on 16 vCPUs (Intel Xeon)."]}}